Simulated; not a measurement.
{"formula": "CsHgPuS3", "space_group": "Cmcm", "property": "band gap", "method": {"name": "HSE06, without phonons or spin–orbit coupling", "program": "dft", "known_error": "We have no test on such magnets, and in our tests on four magnetic dioxides of actinides HSE06 missed the measured gap by 0.3 eV on average."}, "notes": ["Spin–orbit coupling, which is left out, splits a partly filled f shell, and may change this gap markedly.", "The remaining notes are on the crystal's structure and ground state.", "A partly filled 5f shell has several states in r²SCAN, and a calculation can end in one that is up to 0.1 eV per atom above the lowest, with another gap and another ranking of the magnetic orders.", "r²SCAN puts the filled 5f levels of plutonium too high and the empty ones too low, so the real gap may be much wider than r²SCAN's.", "r²SCAN+rVV10 can choose the wrong magnetic order, or give one to a crystal that really has none."], "caution": "The crystal's structure or ground state is in some doubt; see the notes after the results.", "structure": {"cell": {"a": 4.195, "b": 15.277, "c": 10.82}, "sites": [["Cs", "4c", 0, 0.2627, 0.25], ["Hg", "4c", 0, 0.5524, 0.25], ["Pu", "4a", 0, 0, 0], ["S", "4c", 0, 0.9441, 0.25], ["S", "8f", 0, 0.3795, 0.5432]], "relaxed_in": "r²SCAN+rVV10", "starting_structure": "a calculated one from the Alexandria database"}, "values": {"band_gap_eV": 2.06, "gap_type": "direct", "valence_top_at": "Γ", "conduction_bottom_at": "Γ", "least_direct_gap_eV": 2.06, "band_gap_with_spin_orbit_eV": null}, "ground_state": {"method": "r²SCAN+rVV10", "program": "dft", "energy_above_hull_meV_per_atom": 0, "band_gap_eV": 0.63, "band_gap_with_spin_orbit_eV": 0.61, "magnetic_order": "ferromagnetic", "kind_of_order_is_decided_in_this_method": false}, "notes_on_the_results": {"notes": ["Both edges belong to the majority spin.", "HSE06 with spin–orbit coupling isn't set up here for magnets. The change that the coupling makes in r²SCAN+rVV10 would leave a gap of 2.05 eV, but what it does to this partly filled shell there needn't hold in HSE06.", "The remaining notes are on the crystal's structure and ground state.", "The ground state's moments on plutonium are the spins alone, without the orbital moments that spin–orbit coupling brings. The real moments on plutonium, and their order, may be quite different, or they may vanish.", "The magnetic order is undecided, since the lowest states are too close to rank with confidence."]}, "run_times": {"this_property": ["HSE06 single point with band energies, 2 runs (12 atoms, 24 k-points, bands at 4 k-points, spin-polarised): 5.0 to 5.1 min each on 16 vCPUs (Intel Xeon).", "PBEsol+U single point, 2 runs (12 atoms, 10 k-points, spin-polarised): 33 to 64 s each on 4 vCPUs (Intel Xeon).", "PBEsol+U search for the lowest filling of the orbitals (12 atoms, 10 k-points, spin-polarised, light settings): 2.8 min on 4 vCPUs (Intel Xeon).", "Together these used 3.0 vCPU-hours."]}}